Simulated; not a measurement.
{"material": "amorphous Y₀.₇B₀.₃O₁.₅ on 4H-SiC", "family": "amorphous insulators on GaN and silicon carbide", "design": {"channel": "4H-SiC", "host": "Y", "guest": "B", "share": 0.3, "nitrogen": 0}, "what": "one cell of amorphous Y₀.₇B₀.₃O₁.₅", "formula": "Y28B12O60", "method": "Quenched from the melt with the learned potential PET-MAD, which also gave the vibrations, and relaxed with its cell in r²SCAN (our DFT code). The gap with vibrations is from one snapshot, so its difference from the gap at rest is noisy. A gap is at Γ. It passes over one filled level for every 20 anions, and up to as many empty ones that are spread over fewer than ten atoms. The optical permittivity is from r²SCAN in VASP.", "check_against_measurements": {"summary": "Barriers for holes were compared with 18 photoemission values from three groups, mostly of simple oxides on GaN. A change of insulator within one group's values was 0.63 eV off, against 1.03 eV for predicting no change, but among the metal oxides alone it was hardly better than predicting no change. Barriers for electrons failed the same check (1.6 eV off, no better than no change), and oxynitrides, the interface's own dipole and the other properties are unchecked.", "properties": {"barrier for holes": {"bar": "missed, with an error in a change of 0.63 eV, where 0.5 was allowed and predicting no change gives 1.03", "least_change_taken_as_resolved": "0.65 eV"}}, "failed": {"barrier for electrons": "an error in a change of 1.63 eV, against a bar of 0.50 and 1.60 for predicting no change"}}, "known_limit": "Against 12 measured cases on GaN and SiC, ten of this method's conduction edges were within about 0.8 eV, as often high as low. MgO's was about 3 eV too low, and that of an oxide of Al and Ti 1.5 eV too high. So a change in the barrier for electrons between insulators was no better than predicting none.", "caveats": ["By our own rule, a cell is partly crystallised if its cations' strongest Bragg peak is over half a perfect crystal's. Glassy ones have 0.15 to 0.4 of it, and some lie between.", "The hybrid's gaps of these glasses can miss those of real films by about 2 eV either way. Silica's is 9.9 eV against a measured 8.9 (Afanas'ev and Stesmans, 2000), and MgO's barriers on GaN are 2.3 eV for holes and 0.1 for electrons, against a measured 1.2 and 2.8 (Supardan and colleagues, 2019)."], "quench_ps": 13.8, "partly_crystallised": false, "density_g_cm3": 4.315, "optical_permittivity_zz": 3.3, "gap_ev": {"r2scan": 4.714, "hse06": 5.762, "dielectric_dependent_pbe0": 6.997, "dielectric_dependent_pbe0_with_vibrations": 6.47}, "cations": {"B": {"anions_around": 3.083, "median_bond_angstrom": 1.373}, "Y": {"anions_around": 6.75, "median_bond_angstrom": 2.315}}, "largest_force_left_ev_angstrom": 0.032, "structure_from_learned_potential": {"lattice_angstrom": [[11.159, 0.0, 0.0], [0.0, 11.159, 0.0], [0.0, 0.0, 11.159]], "sites_fractional": [["O", 0.7432, 0.9335, 0.043], ["B", 0.5571, 0.1659, 0.6861], ["Y", 0.3224, 0.0088, 0.5846], ["B", 0.3155, 0.4513, 0.7212], ["O", 0.3719, 0.4609, 0.6114], ["O", 0.4457, 0.1674, 0.6352], ["O", 0.653, 0.7167, 0.5109], ["B", 0.0397, 0.856, 0.1547], ["B", 0.6963, 0.3838, 0.46], ["Y", 0.2446, 0.8827, 0.9312], ["O", 0.9487, 0.1415, 0.3672], ["O", 0.0617, 0.9089, 0.0432], ["Y", 0.053, 0.1319, 0.0248], ["Y", 0.2566, 0.3437, 0.1934], ["O", 0.1932, 0.4466, 0.726], ["O", 0.3493, 0.1732, 0.1648], ["O", 0.0755, 0.1877, 0.8383], ["O", 0.5545, 0.7818, 0.9015], ["Y", 0.65, 0.885, 0.6362], ["O", 0.7199, 0.4699, 0.3756], ["Y", 0.7934, 0.122, 0.4862], ["B", 0.6663, 0.454, 0.9777], ["O", 0.6403, 0.9025, 0.3011], ["O", 0.1275, 0.9691, 0.5355], ["O", 0.1829, 0.1943, 0.6296], ["Y", 0.5663, 0.5154, 0.2468], ["O", 0.0976, 0.208, 0.2308], ["Y", 0.1138, 0.7957, 0.4417], ["O", 0.7359, 0.7092, 0.9814], ["Y", 0.4097, 0.7112, 0.5164], ["O", 0.59, 0.2521, 0.7672], ["O", 0.6491, 0.0861, 0.658], ["Y", 0.1333, 0.1889, 0.4412], ["O", 0.1498, 0.6091, 0.3509], ["O", 0.1787, 0.5288, 0.1626], ["O", 0.2235, 0.2602, 0.0111], ["O", 0.4067, 0.1607, 0.9581], ["Y", 0.5397, 0.2113, 0.092], ["O", 0.9096, 0.1453, 0.65], ["O", 0.2358, 0.0488, 0.0425], ["O", 0.4715, 0.3423, 0.246], ["Y", 0.4476, 0.2423, 0.41], ["Y", 0.1127, 0.6566, 0.7654], ["O", 0.9661, 0.6421, 0.9208], ["Y", 0.0595, 0.0273, 0.7096], ["O", 0.9799, 0.5188, 0.2555], ["B", 0.9772, 0.1688, 0.2503], ["O", 0.7869, 0.9302, 0.5104], ["O", 0.7904, 0.3258, 0.5117], ["B", 0.3066, 0.1585, 0.0423], ["O", 0.8571, 0.3553, 0.7954], ["O", 0.3873, 0.4343, 0.8187], ["Y", 0.9001, 0.512, 0.4795], ["O", 0.5811, 0.3603, 0.4996], ["O", 0.9378, 0.7033, 0.4496], ["O", 0.3151, 0.0931, 0.4057], ["O", 0.3146, 0.8222, 0.3751], ["O", 0.7443, 0.7947, 0.7909], ["O", 0.2598, 0.0111, 0.7789], ["Y", 0.4465, 0.6104, 0.9187], ["O", 0.2665, 0.3348, 0.3898], ["O", 0.6125, 0.1108, 0.3652], ["O", 0.4699, 0.6288, 0.1104], ["O", 0.4206, 0.5921, 0.3585], ["O", 0.9749, 0.5391, 0.6734], ["Y", 0.7794, 0.1867, 0.8015], ["Y", 0.3112, 0.9837, 0.2319], ["Y", 0.2768, 0.2117, 0.8125], ["Y", 0.7828, 0.7875, 0.3713], ["O", 0.2167, 0.6819, 0.5813], ["B", 0.0967, 0.5509, 0.2538], ["Y", 0.8296, 0.5447, 0.8127], ["O", 0.3619, 0.8402, 0.1052], ["B", 0.7696, 0.0404, 0.9939], ["O", 0.0483, 0.3761, 0.4991], ["B", 0.6747, 0.7614, 0.8882], ["O", 0.2764, 0.6936, 0.8747], ["O", 0.1202, 0.8702, 0.2457], ["B", 0.6432, 0.6328, 0.5999], ["Y", 0.0203, 0.3279, 0.6928], ["O", 0.6281, 0.5031, 0.8679], ["Y", 0.3111, 0.6857, 0.2241], ["O", 0.5232, 0.025, 0.1876], ["O", 0.9076, 0.1502, 0.1548], ["O", 0.5381, 0.6337, 0.6655], ["O", 0.7843, 0.4659, 0.0059], ["O", 0.0601, 0.8487, 0.8029], ["O", 0.7267, 0.5466, 0.6251], ["Y", 0.8642, 0.6049, 0.1153], ["O", 0.463, 0.881, 0.5949], ["O", 0.7052, 0.6724, 0.2205], ["O", 0.9374, 0.7874, 0.162], ["Y", 0.9057, 0.8344, 0.939], ["Y", 0.2095, 0.4864, 0.5001], ["B", 0.5945, 0.015, 0.2886], ["O", 0.6974, 0.1385, 0.986], ["Y", 0.5572, 0.4287, 0.6894], ["O", 0.8751, 0.0441, 0.9181], ["O", 0.5864, 0.4052, 0.0541], ["Y", 0.589, 0.8167, 0.116]]}, "structure_after_r2scan": {"lattice_angstrom": [[11.091, -0.068, 0.2], [-0.068, 11.339, -0.057], [0.2, -0.057, 10.956]], "sites_fractional": [["O", 0.7467, 0.9333, 0.0426], ["B", 0.5553, 0.1658, 0.6912], ["Y", 0.3189, 0.0066, 0.584], ["B", 0.3149, 0.4488, 0.7221], ["O", 0.3734, 0.4402, 0.609], ["O", 0.4435, 0.1644, 0.6425], ["O", 0.6468, 0.7204, 0.5154], ["B", 0.0347, 0.8587, 0.1645], ["B", 0.6992, 0.3819, 0.4508], ["Y", 0.2418, 0.8837, 0.9297], ["O", 0.9503, 0.1356, 0.3695], ["O", 0.0572, 0.911, 0.051], ["Y", 0.0564, 0.1327, 0.0274], ["Y", 0.2636, 0.3417, 0.1894], ["O", 0.1919, 0.4539, 0.7274], ["O", 0.3511, 0.17, 0.1666], ["O", 0.073, 0.1971, 0.842], ["O", 0.5612, 0.7908, 0.8926], ["Y", 0.6477, 0.8874, 0.6439], ["O", 0.722, 0.4685, 0.3664], ["Y", 0.7889, 0.1235, 0.4868], ["B", 0.6615, 0.4539, 0.9761], ["O", 0.6354, 0.9004, 0.3048], ["O", 0.1258, 0.9614, 0.5442], ["O", 0.1829, 0.1936, 0.6303], ["Y", 0.5673, 0.5127, 0.2413], ["O", 0.0949, 0.2148, 0.2287], ["Y", 0.112, 0.7915, 0.4482], ["O", 0.7339, 0.7119, 0.9797], ["Y", 0.4153, 0.7184, 0.5121], ["O", 0.5895, 0.2552, 0.7685], ["O", 0.6471, 0.0861, 0.6634], ["Y", 0.1311, 0.1923, 0.4423], ["O", 0.1478, 0.6077, 0.3513], ["O", 0.1836, 0.5233, 0.1606], ["O", 0.2307, 0.2527, 0.01], ["O", 0.4125, 0.1519, 0.955], ["Y", 0.5422, 0.2047, 0.0937], ["O", 0.9106, 0.1512, 0.6477], ["O", 0.237, 0.0457, 0.0464], ["O", 0.4735, 0.3398, 0.2467], ["Y", 0.4444, 0.2426, 0.4123], ["Y", 0.1154, 0.6565, 0.7679], ["O", 0.9662, 0.6441, 0.9263], ["Y", 0.053, 0.0315, 0.7166], ["O", 0.9793, 0.52, 0.2539], ["B", 0.9756, 0.1708, 0.2518], ["O", 0.7835, 0.9344, 0.5102], ["O", 0.7933, 0.3269, 0.5017], ["B", 0.3113, 0.152, 0.0423], ["O", 0.8509, 0.362, 0.7928], ["O", 0.385, 0.4413, 0.8213], ["Y", 0.9031, 0.5126, 0.4761], ["O", 0.5835, 0.3562, 0.4952], ["O", 0.9328, 0.7045, 0.4519], ["O", 0.312, 0.0922, 0.4062], ["O", 0.3173, 0.8205, 0.3729], ["O", 0.7567, 0.7919, 0.7844], ["O", 0.253, 0.0164, 0.7817], ["Y", 0.449, 0.6217, 0.905], ["O", 0.267, 0.3326, 0.3874], ["O", 0.6103, 0.1099, 0.3613], ["O", 0.4752, 0.6276, 0.1033], ["O", 0.4168, 0.5877, 0.3579], ["O", 0.9765, 0.5437, 0.6715], ["Y", 0.7793, 0.1916, 0.8021], ["Y", 0.3113, 0.98, 0.2321], ["Y", 0.2826, 0.2095, 0.8098], ["Y", 0.7855, 0.7921, 0.3691], ["O", 0.2227, 0.6798, 0.5805], ["B", 0.098, 0.5482, 0.2526], ["Y", 0.828, 0.5509, 0.8115], ["O", 0.3587, 0.8353, 0.1014], ["B", 0.7737, 0.0369, 0.9889], ["O", 0.0523, 0.3786, 0.4993], ["B", 0.6811, 0.7645, 0.8832], ["O", 0.2778, 0.6991, 0.8717], ["O", 0.1156, 0.8718, 0.2543], ["B", 0.638, 0.6349, 0.603], ["Y", 0.0227, 0.3327, 0.6964], ["O", 0.6263, 0.5054, 0.8673], ["Y", 0.3129, 0.6816, 0.2201], ["O", 0.5216, 0.0168, 0.1864], ["O", 0.9046, 0.1535, 0.1569], ["O", 0.5295, 0.6297, 0.6711], ["O", 0.7773, 0.4745, 0.0096], ["O", 0.0649, 0.8485, 0.8062], ["O", 0.723, 0.5512, 0.6225], ["Y", 0.864, 0.6064, 0.1182], ["O", 0.461, 0.8832, 0.6006], ["O", 0.7017, 0.6744, 0.2226], ["O", 0.9306, 0.7905, 0.1745], ["Y", 0.9082, 0.8345, 0.9416], ["Y", 0.2174, 0.488, 0.4978], ["B", 0.5918, 0.0111, 0.2887], ["O", 0.7015, 0.1331, 0.9854], ["Y", 0.5587, 0.4265, 0.6878], ["O", 0.8797, 0.0411, 0.9086], ["O", 0.5835, 0.3929, 0.0484], ["Y", 0.5899, 0.8147, 0.1163]]}, "run_times": ["r²SCAN and HSE06 on the channel's crystal in our DFT code (8 atoms): 8 s on 16 vCPUs (Intel Xeon).", "melt, quench and vibrations of the glass with PET-MAD, 6 runs (100 atoms): 1,463 to 1,581 s each on 4 vCPUs (AMD EPYC).", "r²SCAN relaxation of the glass in our DFT code, 6 runs (100 atoms): 143 to 268 s each on 16 vCPUs (AMD EPYC).", "levels of the glass in our DFT code, once with HSE06 and twice with dielectric-dependent PBE0, 6 runs (100 atoms): 179 to 656 s each on 16 vCPUs (AMD EPYC, Intel Xeon).", "melt and quench of the insulator on the channel with PET-MAD, 10 runs (280 atoms): 1,084 to 1,749 s each on 16 vCPUs (AMD EPYC, Intel Xeon).", "r²SCAN relaxation of the stack in our DFT code, 10 runs (376 atoms): 214 to 684 s each on 16 vCPUs (AMD EPYC, Intel Xeon)."]}